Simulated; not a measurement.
{"film": "silicon-rich hydrogenated amorphous silicon nitride (SiN:H) with 13% H", "guest": "W", "charge": "0", "method": "Plane-wave PAW DFT in our DFT code, at Γ, in fixed periodic cells with one added atom of the guest. Many starts were proposed by a learned potential, and r²SCAN found every structure here, with a cutoff of 330 eV, coarse grids and a held total spin. Energies are single points at those structures, with a free spin and the program's search for lower electronic states, in r²SCAN, r²SCAN+rVV10 and PBEsol at 570 eV, and in HSE06 and DD-PBE0 at 510 eV. (The cutoffs are smooth, and the program's warnings quote their upper ends, 10% higher.) Another method may prefer another site, spin or path than r²SCAN's. DD-PBE0 is PBE0 with 1/ε∞ of exact exchange, here 0.25. A full shell with a wide gap was tested for a magnetic state only in r²SCAN. There is no spin–orbit coupling, and no thermal or zero-point term. A cell's highest filled and lowest empty Kohn–Sham levels are given where they lie at the guest, shifted for its images, which can put them outside the gap.", "cells": "The film is modelled by 5 periodic cells, with no surface, which were chosen from 12 for a low energy and a wide gap. Each was built from chosen groups, with no dangling bond, by Wooten, Winer and Weaire's bond switching on our own rough springs, at a chosen 2.6 g/cm³, so its chemistry is assumed, and a deposited film has more defects. The learned potential PET-MAD-S 1.6 then relaxed each, with or without a brief anneal, and kept whichever of 50 or more local disturbances lowered it, and r²SCAN+rVV10 relaxed it to zero stress. This record uses 2 of them.", "check_against_measurements": "This film and charge haven't been checked. In the method's main check, which it missed, singly charged ions' barriers in SiO₂ and As₂Se₃ were about a quarter too low. Six looser comparisons were from 56% too low to 31% too high, and four disputed or doubtful measurements were missed by factors of 2 to 9.", "known_errors": "Cells' barriers scatter by a median 21% of their mean. A missed chain leaves a barrier too high, and a missed site too low. Searched twice as hard from another seed, 11 barriers under 2.8 eV moved by a mean of 7% (37% at worst). Higher ones are usually too high: 11 moved by a mean of 12% (39% at worst), mostly downwards. The RPA, at r²SCAN's structures, differed from 113 full shells' barriers by a mean of 4%, and VASP's r²SCAN from 14 barriers by 1%. In cells four times as large, 9 barriers at charge +1 moved by a mean of 1.4%, and 3 other saddles weren't found again. Real films have rarer and deeper traps, and other defects, than a few small cells do.", "film_alone": {"atoms_in_a_cell": {"Si": 52, "N": 56, "H": 16}, "density_g_per_cm3": 2.63, "r²SCAN_permittivity_at_Γ_as_a_median_of_three_cells": {"static": 7.06, "optical": 4.07}, "gap_at_Γ_eV": {"r²SCAN": 2.62, "r²SCAN+rVV10": 2.59, "PBEsol": 2.21, "HSE06": 3.29, "DD-PBE0": 4.03}, "flaws_summed_over_these_cells": {"Si with 3 bonds": 2}}, "definitions": "A cell's barrier is the highest top on the lowest chain of hops found that takes the guest from its lowest site to a site at least 10 Å away, and counts from the lowest site. The search, in r²SCAN, pulled the guest from the low sites in many directions, ran elastic bands between some of them, converged the saddles that mattered, and relaxed to both sides of each. The other methods were run only at the first site and r²SCAN's one or two highest tops, so they can miss their own highest. It's that atom's own barrier, with no field and no other defect. The charge is the whole cell's, and the barrier has no correction for its images. The film's strain energy is that of its atoms as they stand, with the guest taken away, over the untouched film. Its lasting change compares the last site with the first, each emptied and relaxed. Two of the film's atoms count as bonded up to 0.33 Å over their covalent radii's sum, unless both are Si, Ge, B or P and they share two or more N, O or C neighbours. A bond is listed as broken or made only if their distance also changes by over 0.5 Å, and a metal's contacts with metals, Si or Ge aren't listed.", "this_charge's_mean_energy_over_the_stablest_at_mid-gap_eV": {"r²SCAN": 0.0, "HSE06": 0.0}, "mean_barrier_eV": {"r²SCAN": 6.45, "r²SCAN+rVV10": 6.41, "PBEsol": 6.29, "HSE06": 6.5, "DD-PBE0": 6.53}, "methods_spread_percent_of_r²SCAN's": 4, "methods_agree_on_the_cells'_order": true, "rates": {"about": "log₁₀ of the rate a second of such a move, from each method's mean barrier, with an assumed prefactor of 10¹³ a second, no field, and the film and the charge unchanged. An error of 0.2 eV is 1.5 powers of ten at 400 °C.", "100 °C": {"r²SCAN": -74.1, "r²SCAN+rVV10": -73.6, "PBEsol": -72.0, "HSE06": -74.8, "DD-PBE0": -75.2, "r²SCAN's_slowest_and_fastest_cells": [-93.5, -54.6]}, "400 °C": {"r²SCAN": -35.3, "r²SCAN+rVV10": -35.0, "PBEsol": -34.1, "HSE06": -35.7, "DD-PBE0": -35.9, "r²SCAN's_slowest_and_fastest_cells": [-46.0, -24.5]}}, "by_cell": {"cell 1": {"search": "9 paths that a learned potential proposed, 229 pulls (78 of them drawing together atoms of the film that had lost a bond) and 7 bands met 220 sites and 33 converged saddles, in 15,577 force calls, of which the last 7,811 gained little or nothing.", "barrier_eV": {"r²SCAN": 5.01, "r²SCAN+rVV10": 5.0, "PBEsol": 4.88, "HSE06": 4.91, "DD-PBE0": 4.92}, "r²SCAN": {"lowest_site": {"film's_bonds_changed": {"broken": {"Si–H": 2, "N–H": 1}, "made": {"Si–H": 1}}, "neighbours_Å": "H 1.68, H 1.71, H 1.81, H 1.91, N 2.07, Si 2.36, N 2.51", "cell's_moment_μB": 0, "lowest_empty_level": {"over_the_film's_valence_edge_eV": 2.29, "share_on_the_guest": 0.29}, "film's_strain_energy_eV": 9.41, "atoms_within_3.6_Å_of_the_guest_xyz": "H -1.50 0.04 -0.75; H 0.47 -0.48 1.58; H -1.38 -0.30 1.13; H -1.10 1.50 0.41; N 1.21 1.19 -1.18; Si -0.23 -1.98 -1.27; N 1.27 -2.14 -0.29; Si -1.55 -2.00 0.87; H 1.00 -2.58 0.59; Si 1.43 2.78 -0.51; Si -0.85 2.86 1.17; H 0.21 -0.05 3.26; H -0.58 -2.82 1.65; N -1.67 -2.79 -0.64; N 0.82 3.04 1.12; Si 2.42 0.80 -2.46"}, "highest_top": {"distance_from_the_lowest_site_Å": 9.5, "film's_bonds_changed_since_then": {"broken": {"Si–N": 1, "Si–H": 3}, "made": {"Si–H": 3, "Si–N": 2}}, "neighbours_Å": "H 1.66, H 1.75, N 2.19, H 2.34, N 2.35, H 2.41", "cell's_moment_μB": 0.0, "guest's_Hirshfeld_moment_μB": 0.05, "highest_filled_level": {"over_the_film's_valence_edge_eV": 1.14, "share_on_the_guest": 0.53}, "film's_strain_energy_eV": 7.59, "atoms_within_3.6_Å_of_the_guest_xyz": "H 0.89 -0.12 -1.40; H 0.76 -0.55 1.47; N 1.77 1.24 0.39; H -1.83 -0.37 1.41; N -0.41 2.26 -0.51; Si 2.26 -0.55 0.39; H -2.10 -1.15 -0.31; Si 0.74 2.47 0.92; N 1.74 -2.21 -0.15; N -1.63 -0.01 2.35; H -0.04 -1.58 -2.50; H -2.63 1.19 -1.15; Si 0.21 2.31 -2.22; Si -2.14 2.42 -0.50; Si 2.81 1.57 -0.91; N -0.07 1.02 -3.23; Si -1.66 1.74 2.46; N -0.11 2.51 2.44; N 0.13 -2.58 -2.36; N 3.33 -0.10 -1.25"}, "hops": [{"top_eV": 1.8, "top_is": "the highest point of a pull or a band, as no saddle converged", "neighbours_at_the_top_Å": "H 1.66, H 1.70, H 1.72, N 1.91, Si 2.33", "next_site_eV": 0.64, "neighbours_there_Å": "H 1.66, H 1.69, H 1.69, N 1.84, Si 2.69", "guest_moves_Å": 2.1, "film's_largest_move_Å": 2.7, "lesser_sites_passed": 2}, {"top_eV": 2.6, "top_is": "the highest point of a pull or a band, as no saddle converged", "neighbours_at_the_top_Å": "H 1.66, H 1.71, N 1.84, N 2.32, Si 2.46", "next_site_eV": 1.43, "neighbours_there_Å": "H 1.72, H 1.76, N 1.85, N 2.26, Si 2.42", "guest_moves_Å": 0.6, "film's_largest_move_Å": 2.7}, {"top_eV": 2.52, "top_is": "the highest point of a pull or a band, as no saddle converged", "neighbours_at_the_top_Å": "H 1.69, H 1.87, N 1.89, N 2.42, H 2.48, Si 2.68", "next_site_eV": 0.53, "neighbours_there_Å": "H 1.68, H 1.70, N 1.85, H 1.88, Si 2.45", "guest_moves_Å": 0.6, "film's_largest_move_Å": 2.3, "lesser_sites_passed": 1}, {"top_eV": 3.47, "top_is": "the highest point of a pull or a band, as no saddle converged", "neighbours_at_the_top_Å": "H 1.68, H 1.73, H 1.86, N 1.88, Si 2.31", "next_site_eV": 1.14, "neighbours_there_Å": "H 1.68, H 1.69, H 1.69, N 1.89, Si 2.42", "guest_moves_Å": 0.7, "film's_largest_move_Å": 2.0}, {"top_eV": 4.86, "top_is": "the highest point of a pull or a band, as no saddle converged", "neighbours_at_the_top_Å": "H 1.71, H 2.01, N 2.14, N 2.33, Si 2.43, Si 2.44, Si 2.45, Si 2.47", "next_site_eV": 2.14, "neighbours_there_Å": "H 1.71, H 1.76, H 1.83, N 2.03, N 2.35, Si 2.50, Si 2.69, N 2.86", "guest_moves_Å": 4.3, "film's_largest_move_Å": 4.5, "lesser_sites_passed": 4}, {"top_eV": 5.01, "neighbours_at_the_top_Å": "H 1.66, H 1.75, N 2.19, H 2.34, N 2.35, H 2.41", "next_site_eV": 4.43, "neighbours_there_Å": "H 1.63, H 1.76, N 2.22, N 2.30, N 2.33, Si 2.41", "guest_moves_Å": 4.3, "film's_largest_move_Å": 3.7, "lesser_sites_passed": 4}], "film's_bonds_changed_at_the_end": {"broken": {"Si–N": 1, "Si–H": 3}, "made": {"Si–H": 3, "Si–N": 2}}, "lasting_change_in_the_film_eV": -2.68}}, "cell 2": {"search": "462 pulls (193 of them drawing together atoms of the film that had lost a bond) and 9 bands met 329 sites and 8 converged saddles, in 24,411 force calls, of which the last 14,516 gained little or nothing.", "barrier_eV": {"r²SCAN": 7.88, "r²SCAN+rVV10": 7.82, "PBEsol": 7.7, "HSE06": 8.09, "DD-PBE0": 8.14}, "r²SCAN": {"lowest_site": {"film's_bonds_changed": {"broken": {"Si–Si": 1, "Si–N": 1}}, "neighbours_Å": "H 1.85, H 1.87, N 2.18, Si 2.31, Si 2.38, Si 2.57", "cell's_moment_μB": 0, "highest_filled_level": {"over_the_film's_valence_edge_eV": 0.56, "share_on_the_guest": 0.35}, "lowest_empty_level": {"over_the_film's_valence_edge_eV": 2.43, "share_on_the_guest": 0.09}, "film's_strain_energy_eV": 3.65, "atoms_within_3.6_Å_of_the_guest_xyz": "H -1.03 0.28 -1.52; H -0.78 1.67 0.33; N 1.61 1.00 -1.07; Si -1.91 -0.98 -0.83; Si -0.53 -1.41 1.75; Si -0.14 1.42 1.82; Si 1.66 -1.54 0.74; Si 0.43 -2.16 -1.34; Si 2.15 2.09 0.12; Si 1.47 0.41 -2.67; N 1.30 2.32 1.72; N 0.63 -2.68 1.65; N 0.96 -1.29 -2.78; N -1.37 -2.52 -1.47"}, "highest_top": {"distance_from_the_lowest_site_Å": 5.7, "film's_bonds_changed_since_then": {"broken": {"Si–H": 3}, "made": {"Si–Si": 2, "Si–N": 1, "Si–H": 1}}, "neighbours_Å": "H 1.70, H 1.71, Si 2.29, N 2.47, N 2.49, Si 2.84", "cell's_moment_μB": 2.0, "guest's_Hirshfeld_moment_μB": 1.66, "film's_strain_energy_eV": 7.4, "atoms_within_3.6_Å_of_the_guest_xyz": "H 0.77 -1.26 0.85; H 1.08 -0.45 -1.24; Si -2.26 0.34 -0.12; H 1.35 -0.38 1.83; H 1.45 0.99 -1.73; N -1.90 -0.10 1.58; N -1.52 1.88 -0.61; Si -1.72 -1.83 -1.34; Si -0.63 2.87 0.49; N -0.53 2.19 2.11; N 1.54 2.02 -1.78; N -0.20 -2.42 -1.99; N 1.84 0.09 2.62; N 2.56 1.85 0.69; Si 1.60 2.85 -0.32; H 3.23 1.25 0.22; Si -1.91 1.34 2.64; N -0.57 -0.05 -3.48"}, "hops": [{"top_eV": 3.72, "top_is": "the highest point of a pull or a band, as no saddle converged", "neighbours_at_the_top_Å": "H 1.67, H 1.77, H 1.82, Si 2.34, Si 2.36", "next_site_eV": 2.72, "neighbours_there_Å": "H 1.75, H 1.79, H 1.86, Si 2.26, Si 2.30, Si 2.32, N 2.51", "guest_moves_Å": 2.0, "film's_largest_move_Å": 3.4}, {"top_eV": 5.69, "top_is": "the highest point of a pull or a band, as no saddle converged", "neighbours_at_the_top_Å": "H 1.69, H 1.76, H 1.78, N 2.17, Si 2.40, Si 2.56", "next_site_eV": 2.66, "neighbours_there_Å": "H 1.67, H 1.72, H 1.72, N 2.37, Si 2.42, Si 2.47, N 2.49", "guest_moves_Å": 1.8, "film's_largest_move_Å": 3.2, "lesser_sites_passed": 1}, {"top_eV": 5.62, "top_is": "the highest point of a pull or a band, as no saddle converged", "neighbours_at_the_top_Å": "H 1.67, H 1.67, N 2.12, Si 2.47, H 2.48", "next_site_eV": 4.81, "neighbours_there_Å": "H 1.70, H 1.73, N 2.34, Si 2.38, N 2.40, Si 2.45, Si 2.51", "guest_moves_Å": 2.4, "film's_largest_move_Å": 0.9, "lesser_sites_passed": 1}, {"top_eV": 7.88, "neighbours_at_the_top_Å": "H 1.70, H 1.71, Si 2.29, N 2.47, N 2.49, Si 2.84", "next_site_eV": 5.74, "neighbours_there_Å": "H 1.66, H 1.67, N 2.07, N 2.10, N 2.29, N 2.65", "guest_moves_Å": 3.2, "film's_largest_move_Å": 2.8, "lesser_sites_passed": 2}, {"top_eV": 7.14, "top_is": "the highest point of a pull or a band, as no saddle converged", "neighbours_at_the_top_Å": "H 1.78, N 2.08, N 2.15, Si 2.38, Si 2.39, N 2.64, Si 2.89", "next_site_eV": 5.14, "neighbours_there_Å": "H 1.61, H 1.61, N 2.09, N 2.32, N 2.40, Si 2.65", "guest_moves_Å": 1.8, "film's_largest_move_Å": 3.4, "lesser_sites_passed": 1}, {"top_eV": 5.97, "neighbours_at_the_top_Å": "H 1.62, H 1.63, N 2.06, Si 2.31, Si 2.46", "next_site_eV": 3.67, "neighbours_there_Å": "H 1.68, H 1.71, H 1.96, Si 2.21, N 2.24, N 2.31", "guest_moves_Å": 1.6, "film's_largest_move_Å": 2.5}], "film's_bonds_changed_at_the_end": {"broken": {"Si–H": 3, "Si–N": 2}, "made": {"Si–Si": 3, "Si–N": 2, "Si–H": 1}}, "lasting_change_in_the_film_eV": 3.34}}}, "doubts": ["Some of these results are doubtful; see the notes after them."], "notes_on_the_results": {"doubts": ["In the single step over the highest top in cell 1, one of the film's atoms moves 2.3 Å, and the guest only 0.2 Å. That may be what frees the guest, or a lower chain may avoid it.", "At the highest top in cell 2, the state in r²SCAN, r²SCAN+rVV10, PBEsol, HSE06 and DD-PBE0 has a moment of about 2 μB, but the structure was found with 0.", "In cell 2 the guest leaves the film damaged, so a lower way probably exists, which may be a collective one."]}, "run_times": ["further relaxations at one charge, in r²SCAN at the searches' cutoff, in our DFT code, 2 runs (125 atoms): 99 to 108 s each on one H100.", "a stretch of the search for hops, in r²SCAN at the searches' cutoff, in our DFT code, 5 runs (125 atoms): 387 to 1,491 s each on one H100.", "searches for saddles and their ends with a learned potential, and not DFT, 4 runs (125 atoms): 649 to 763 s each on one shared H100.", "saddles from proposed paths, in r²SCAN at the searches' cutoff, in our DFT code (125 atoms): 357 s on one H100.", "single points in r²SCAN, with the search for lower states, in our DFT code, 8 runs (124 to 125 atoms): 164 to 2,056 s each on 8 vCPUs (AMD EPYC 9755).", "single points in r²SCAN, then r²SCAN+rVV10, then PBEsol, with the search for lower states, in our DFT code, 5 runs (125 atoms): 184 to 885 s each on 8 vCPUs (AMD EPYC 9755).", "single points in HSE06, then DD-PBE0, with the search for lower states, in our DFT code, 5 runs (125 atoms): 32 to 57 s each on one H100.", "relaxations of the film with the guest taken out, in r²SCAN at the searches' cutoff, in our DFT code, 2 runs (124 atoms): 378 to 689 s each on 4 vCPUs (AMD EPYC 9755).", "bands that could complete a lower chain, in r²SCAN at the searches' cutoff, in our DFT code (125 atoms): 105 s on one H100."]}